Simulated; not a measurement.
{"formula": "GaAsO4", "space_group": "P3_121", "property": "point defect", "of": {"defect": "Er on Ga's site"}, "method": {"name": "HSE06 supercell at one k-point, with the atoms held where r²SCAN left them after a search in PBEsol, and corrected for its size, with the 4f electrons of Er held in the core, as many as Er³⁺ has", "program": "VASP 6.6.1, with our DFT code for the band gap and the permittivities, and pydefect 0.10.1 for the correction", "known_error": "This sort of defect wasn't checked systematically, but donors' levels deeper than 0.1 eV were 0.3 eV from measured ones on average, and anion vacancies' 0.5 eV; any level at which the 4f shell of Er gains or loses an electron is missing, and so is any charge that needs one; it binds localised holes less deeply than our study in r²SCAN, by up to 2 eV in the widest gaps."}, "notes": ["Charges from +2 to −2 were calculated, in a supercell of 72 atoms whose images lie 10.0 Å apart. There, at one mean-value k-point, away from Γ, VASP relaxed 15 defect structures with PBEsol, and then, with r²SCAN, the best at each charge that the defect held. A relaxation stops, often at its first step in the second functional, once it is predicted to gain under 4 meV more in the first or 8 meV in the second, and that gain is counted. One that runs out of steps may have up to 50 meV left. The size correction (after Kumagai and Oba) uses a static permittivity of 5.9 to 6.0 by axis.", "An electron that might trap itself beside it wasn't sought.", "The remaining notes are on the crystal's structure and ground state.", "The gap in r²SCAN is typically 20 to 30% too narrow, by our tests."], "caution": "Some of these results are doubtful; see the notes after them.", "structure": {"cell": {"a": 4.999, "c": 11.439}, "sites": [["Ga", "3a", 0.451, 0, "1/3"], ["As", "3b", 0.4491, 0, "5/6"], ["O", "6c", 0.0801, 0.6825, 0.2836], ["O", "6c", 0.1014, 0.7044, 0.7949]], "relaxed_in": "r²SCAN", "starting_structure": "a measured one from the Crystallography Open Database"}, "values": {"stable_charges": null, "transition_levels": null}, "ground_state": {"method": "r²SCAN", "program": "our DFT code", "energy_above_hull_meV_per_atom": 0, "magnetic_order": "none"}, "notes_on_the_results": {"notes": ["VASP then ran HSE06 on two of the defect's structures and on the perfect cell, with the atoms held. Those are the states that were stable in r²SCAN or might become so, and the hybrid hasn't tested any other charge. The valence-band top is the perfect cell's highest level, moved by r²SCAN's step from its k-point to the true top, and the gap of 5.4 eV is HSE06's by our DFT code.", "Its levels in HSE06 aren't settled, since the study in r²SCAN, with self-interaction taken out, traps a hole on it, and the hybrid binds it less than that study does, and by under 0.6 eV if at all, on a structure from that study.", "Counting from the valence-band top, the study from r²SCAN's energies, in the same gap, has (+1/0) at 1.28 eV. That study's energy at a charge of +1 isn't plain r²SCAN's, whose self-interaction tends to spread a carrier. The trapped hole's energy is taken from its orbital, as calculated in the same structure without that carrier.", "These further numbers aren't settled. By HSE06's own states, at +1 and 0, (+1/0) lies 0.50 eV above the valence-band top."]}, "run_times": {"this_property": ["Our DFT code, r²SCAN single point (18 atoms, 50 k-points): 8 s on 4 vCPUs (AMD EPYC 9R45).", "Our DFT code, HSE06 single point (18 atoms, 36 k-points): 29 s on 16 vCPUs (AMD EPYC).", "Our DFT code, r²SCAN single point with band energies (18 atoms, 72 k-points, bands at 4 k-points): 12 s on 4 vCPUs (Intel Xeon 6975P-C).", "Our DFT code, r²SCAN DFPT Γ-point phonons, permittivity and Born charges with their ground state (18 atoms, 50 k-points, further k-points of its own for the field's response): 1.8 min on 4 vCPUs (Intel Xeon 6975P-C).", "pydefect, finite-size charge corrections, 24 runs: 2 to 3 s each on 4 vCPUs, summing to 56 s.", "Its runs, timed or not, include those on the perfect crystal, and the semilocal search for the defect's structures."]}}